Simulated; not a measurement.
{"formula": "Ca2FeSbO6", "space_group": "P2_1/c", "property": "Mössbauer parameters", "of": {"nucleus": "121Sb"}, "method": {"name": "r²SCAN", "program": "dft", "known_error": "In our tests its isomer shifts missed 16 measured ones by 0.5 mm/s on average, and its quadrupole couplings missed 83 measured ones of various elements, three of them Sb's, by 10% in the median."}, "notes": ["Those differ slightly, which adds to the error of any difference between the runs, and can by itself fail a check.", "The parameters are for atoms at rest. Velocities are for the γ ray of 37.13 keV. They are calculated without the U, on the structure and in the magnetic order that r²SCAN+U gave. The coupling is eQVzz, for the ground level's tabulated quadrupole moment Q of −543 mb (Stone, IAEA, INDC(NDS)-0833, 2021).", "The hyperfine field rests on the calculated magnetic order, leaves out its orbital and dipolar parts, and isn't given as a value. At Sb in Pd₂MnSb it was 15% too large (Phys. Rev. C 13, OSTI 7362589).", "The isomer shift is against InSb, from the density at the nucleus by a straight line that is fitted to the measured shifts of 16 sites. In our tests that line put InSb itself at +0.47 mm/s, and not at zero. How well it ranks similar crystals hasn't been tested.", "Spin–orbit coupling is left out, which can move the gradients at and beside Sb. In our tests it moved some heavy elements' by next to nothing, and Bi's in Bi₂Se₃ by over half.", "The gradients are those of the magnetic state, whose order, uneven filling of the orbitals or slight distortion can give a site a gradient or an asymmetry that the structure's symmetry forbids.", "A range runs over a site's atoms, which the magnetic state makes differ.", "The remaining notes are on the crystal's structure and ground state.", "In our tests on oxides, the gap in r²SCAN with a U missed measured ones by 0.5 eV on average, and was about as often too wide as too narrow.", "r²SCAN+U can choose the wrong magnetic order, or give one to a crystal that really has none."], "values": {"sites": {"Sb": {"isomer_shift_mm_per_s": 8.05, "quadrupole_coupling_mm_per_s": {"from": 0.57, "to": 0.59}, "Vzz_1e21_V_per_m2": {"from": -1.35, "to": -1.3}, "asymmetry": {"from": 0.68, "to": 0.79}, "contact_hyperfine_field_T": null}}}, "structure": {"cell": {"a": 5.429, "b": 5.559, "c": 9.442, "beta": 124.93}, "sites": [["Ca", "4e", 0.2373, 0.0496, 0.7494], ["Fe", "2a", 0, 0, 0], ["Sb", "2d", 0.5, 0, 0.5], ["O", "4e", 0.1593, 0.2024, 0.4534], ["O", "4e", 0.2522, 0.7082, 0.4518], ["O", "4e", 0.3433, 0.0284, 0.2525]], "relaxed_in": "r²SCAN+U (U = 2.5 eV on Fe)", "starting_structure": "a calculated one from the Materials Project"}, "ground_state": {"method": "r²SCAN+U", "program": "dft", "energy_above_hull_meV_per_atom": 0, "magnetic_order": "antiferromagnetic"}, "notes_on_the_results": {"notes": ["At Sb the calculation gives a contact hyperfine field of size 12.9 T.", "By Löwdin's projections, Sb's valence shell holds 0.96 s and 1.81 p electrons, of which the p orbital along the axis of Vzz holds 0.61 electrons, and the two across it 0.60 each on average. These counts move charge from anions to cations, so they compare only between sites with like neighbours, and to about 0.03 electron. In our tests an imbalance of under 0.2 electron followed the gradient poorly. In a few test crystals an s electron was worth about −19 mm/s of shift, and a p electron +1."]}, "run_times": {"this_property": ["r²SCAN single point, 2 runs (40 atoms, spin-polarised): 14 s (24 k-points) and 40 s (96 k-points) on 16 vCPUs (AMD EPYC).", "r²SCAN single point with electric field gradients (40 atoms, 96 k-points, spin-polarised): 51 s on 16 vCPUs (AMD EPYC).", "r²SCAN single point (40 atoms, 96 k-points, spin-polarised): 71 s on 16 vCPUs (AMD EPYC).", "Together these used 47 vCPU-minutes."]}}